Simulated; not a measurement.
{"formula": "MnAmSe3", "space_group": "Cmcm", "property": "relaxed structure and formation energy", "method": {"name": "r²SCAN", "program": "dft", "known_error": "On compounds of Pa to Cm in our tests, with or without rVV10, it missed over 50 measured formation enthalpies by 0.07 to 0.08 eV per atom and 147 volumes by 2.2% on average."}, "notes": ["DFT took every step of the relaxation. No distortion of lower symmetry was looked for, except any that an order of spins or orbitals brings, so the crystal may be unstable against one.", "The values with spin–orbit coupling rest on a further run, with no atom moved and the spins started along c. All the others leave it out. With Pa to Cm we haven't tested the coupling's effect on the formation energy against measurement, and it can differ much between functionals and between programs.", "The hull is built from a list of measured and predicted phases of these elements, in the same method. Most of those were relaxed by a learned potential and then loosely by DFT, which in a few left the potential's cell as it was.", "In our tests the cohesive energies of 22 transition metals missed by 0.4 eV per atom on average, and a compound carries its elements' errors in proportion.", "In our tests the cohesive energies of Th to Cm missed by up to 1 eV per atom.", "The density takes Am's mass number as 243.", "The states at the Fermi level are averaged over about 0.1 eV.", "A label such as Se1 counts that element's sites, in the structure's order.", "Our list of phases has no other structure of this formula, so none was compared.", "Nearly all the compounds of Am from which the hull is built are copies of like elements' compounds, so a missing competing phase is likelier than usual.", "A partly filled 5f shell has several states in r²SCAN, and a calculation can end in one that is up to 0.1 eV per atom above the lowest, with another gap and another ranking of the magnetic orders. In our tests against measurement, r²SCAN bound trivalent americium too weakly, by about 0.8 eV for each Am atom, and tetravalent by 0.4. So it can make americium divalent where it really isn't.", "The moments on americium are the spins alone, without the orbital moment. In trivalent americium, the usual kind, the orbital moment cancels the spin, so americium may really have no moment.", "Americium has no stable isotope, so this crystal is radioactive.", "r²SCAN puts the filled 5f levels of americium too high and the empty ones too low, which can close a gap, and then makes its magnetic order unreliable.", "Without a U, r²SCAN can turn an insulating sulfide or selenide with moments into a metal, as r²SCAN did GaV₄S₈ in our tests, though most such metals had no gap in HSE06 either.", "r²SCAN can give a metal moments that are too large, or that the real one lacks, and can choose the wrong order."], "values": {"formation_energy_eV_per_atom": -1.285, "energy_above_hull_meV_per_atom": 30, "cohesive_energy_eV_per_atom": 3.91, "band_gap_eV": 0.0, "states_at_fermi_level_per_eV_per_atom": 0.73, "unenhanced_sommerfeld_coefficient_mJ_per_K2_per_mol_of_atoms": 1.71, "density_g_per_cm3": 7.93, "volume_Å3_per_atom": 22.39, "magnetic_order": "ferromagnetic", "kind_of_order_is_decided_in_this_method": true, "net_moment_μB_per_formula_unit": 10.0, "formation_energy_with_spin_orbit_eV_per_atom": -1.304, "band_gap_with_spin_orbit_eV": 0.0, "states_at_fermi_level_with_spin_orbit_per_eV_per_atom": 0.84, "dimensions_of_bonding": 3, "is_polar": false, "nearest_neighbours_Å": {"Mn–Se": 2.55, "Am–Se": 2.96}, "neighbours": {"Mn": "6 Se (2 at 2.55 and 4 at 2.61 Å) [MnSe₆ octahedron, angles 83 to 97°]", "Am": "9 Se (8 at 2.96 to 3.14 and 1 at 3.72 Å)", "Se1": "2 Mn at 2.55 Å (141° apart) and 3 Am (2 at 2.96 and 1 at 3.72 Å)", "Se2": "2 Mn at 2.61 Å (97° apart) and 3 Am (2 at 3.04 and 1 at 3.14 Å)"}, "shortest_distances_of_other_pairs_Å": {"Mn–Am": 3.76, "Mn–Mn": 3.91, "Am–Am": 3.91}, "lowest_mixture_of_other_formulas": [{"formula": "Am3Se4", "space_group": "I-43d", "share_of_atoms": 0.467, "formation_energy_eV_per_atom": -1.972, "structure_is_by_analogy": true}, {"formula": "MnSe2", "space_group": "P-3m1", "share_of_atoms": 0.4, "formation_energy_eV_per_atom": -0.675, "structure_is_by_analogy": true}, {"formula": "MnSe", "space_group": "F-43m", "share_of_atoms": 0.133, "formation_energy_eV_per_atom": -0.94, "structure_is_from": "the Materials Project"}], "energy_above_that_mixture_meV_per_atom": 30}, "structure": {"cell": {"a": 3.913, "b": 11.894, "c": 9.621}, "sites": [["Mn", "4a", 0, 0, 0], ["Am", "4c", 0, 0.2425, 0.25], ["Se", "4c", 0, 0.9294, 0.25], ["Se", "8f", 0, 0.3587, 0.5433]], "relaxed_in": "r²SCAN", "before_relaxation": {"source": "a guess, made by putting other elements into another crystal's structure, with its cell estimated from like compounds, by learned potentials and a fit to DFT's volumes", "space_group": "Cmcm", "cell": {"a": 3.963, "b": 12.275, "c": 9.454}, "sites": [["Mn", "4a", 0, 0, 0], ["Am", "4c", 0, 0.2473, 0.25], ["Se", "4c", 0, 0.9223, 0.25], ["Se", "8f", 0, 0.3572, 0.5505]]}}, "notes_on_the_results": {"notes": ["Through its 6 Se, Mn shares faces with 2 Am, edges with 2 Mn and 4 Am, and corners with 2 Mn (Mn–Se–Mn 141°) and 4 Am. Through its 9 Se, Am shares faces with 2 Mn and 2 Am, edges with 4 Mn and 4 Am, and corners with 4 Mn and 4 Am.", "The formation energy is relative to antiferromagnetic δ-Mn (lower in r²SCAN than its usual form), distorted double hcp Am (antiferromagnetic in r²SCAN, unlike the real metal) and trigonal Se.", "The MnSe₂ in the mixture lies 46 meV per atom below a measured form, which is in space group Pa-3 (COD 1010097).", "The MnSe in the mixture lies 40 meV per atom below its usual form, which is in space group Fm-3m (COD 1541251).", "The relaxed crystal is itself among the listed phases, one built by analogy with a form of MnUSe₃."]}, "run_times": {"relaxation_and_ground_state": ["r²SCAN single point, 3 runs (10 atoms, spin-polarised): from 57 s (48 k-points) to 2.4 min (192 k-points, light settings) on 4 vCPUs (Intel Xeon), summing to 5.1 min.", "r²SCAN single point, 10 runs (spin-polarised): from 21 s (10 atoms, 192 k-points, light settings) to 3.4 min (20 atoms, 96 k-points, light settings) on 16 vCPUs, summing to 9.8 min.", "r²SCAN relaxation, 2 runs (spin-polarised): 69 s (10 atoms, 160 k-points, 7 steps) and 75 s (20 atoms, 84 k-points, 6 steps) on 16 vCPUs (AMD EPYC).", "r²SCAN single point with band energies, 2 runs (10 atoms, 432 k-points, spin-polarised): 97 s (bands at 187 k-points) and 1.8 min (bands at 8 k-points) on 16 vCPUs (Intel Xeon).", "r²SCAN single point with density of states (10 atoms, 96 k-points, 768-point k-mesh for the density of states, spin-polarised): 43 s on 16 vCPUs (Intel Xeon).", "r²SCAN+SOC single point with density of states (10 atoms, 96 k-points, 768-point k-mesh for the density of states): 4.1 min on 16 vCPUs (AMD EPYC).", "Together these used 5.8 vCPU-hours."]}}